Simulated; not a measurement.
{"series": "SiH2Cl2* → SiHCl2* + H* on Mo₃Si(110)", "what_changes": "the layer that covers the face", "about": "These values are gathered from the members' own records, and the series may have further members that aren't given here. A pair of members is compared in the methods that have both. The methods disagree on it if two put it in opposite orders, each by more than any stated margin, and it's otherwise too close to tell if one is within that margin. Signs are counted likewise. A percentage is null where the mean size is within the margin. Agreement between methods doesn't show that they're right.", "quantities": [{"quantity": "the top above the free molecule, in eV", "methods_and_checks": ["Plane-wave PAW DFT. rev-vdW-DF2 made the structures and vibrations, from starts that learned potentials proposed, and r²SCAN+rVV10, optB88-vdW and RPBE are single points on those structures. optB88-vdW is close kin to rev-vdW-DF2, so their agreement shows little. RPBE has no dispersion, so it binds large fragments too weakly, to the slab and to each other. A star marks what is adsorbed. Energies are electronic, with no zero-point energy unless they say so. PET-MAD ran with D3 dispersion. A covered cell keeps its whole layer, and no barrier to getting through that is counted. Against 15 barriers of small molecules on Ru, Rh, Ir and NiAl, derived from measurements (three are those of functionals that match molecular beams, one of them RPBE), the mean absolute error was 0.41 eV (46% of the mean size) in rev-vdW-DF2, 0.50 (55%) in r²SCAN+rVV10, 0.35 (39%) in optB88-vdW and 0.16 (18%) in RPBE. On average rev-vdW-DF2 put the 7 from the gas 0.56 eV (77%) too low, the 5 splittings on the surface 0.29 eV (31%) too low and the 3 recombinations 0.28 eV (22%) too high. In rev-vdW-DF2, 29 differences between them of over 0.2 eV (0.87 on average) were 58% off, and 86% had the right sign. So rev-vdW-DF2 missed our pass mark (0.2 eV and 25%, with differences under 50% off and 85% right in sign). RPBE met it. Trends between faces are barely tested. No measured case had a halogen, a precursor or a large ligand, or was on Mo or a silicide. That check is of clean faces. Among spectators only two values were checked, water's binding among O on Ru and CO's barrier to burning among O on Rh (with 0.44 of a layer, against the measured 0.5), and the mean absolute error was 0.18 eV (20% of the mean size) in rev-vdW-DF2, 0.33 (37%) in r²SCAN+rVV10, 0.18 (21%) in optB88-vdW and 0.27 (30%) in RPBE. These are too few for a pass."], "members": [{"member": "none", "rev-vdW-DF2": -1.41, "r²SCAN+rVV10": -1.48, "optB88-vdW": -1.29, "RPBE": -0.62}, {"member": "CO*, 4 in the cell, or 3.0 a nm²", "note": "Its own record lists doubts.", "rev-vdW-DF2": -1.34, "r²SCAN+rVV10": -1.42, "optB88-vdW": -1.23, "RPBE": -0.45}, {"member": "N(CH3)2*, 5 in the cell, or 3.7 a nm²", "note": "Its own record lists doubts. ", "rev-vdW-DF2": -0.92, "r²SCAN+rVV10": -1.12, "optB88-vdW": -0.95, "RPBE": 0.2}, {"member": "PF3*, 5 in the cell, or 3.7 a nm²", "note": "Its own record lists doubts. ", "rev-vdW-DF2": -0.62, "r²SCAN+rVV10": -0.74, "optB88-vdW": -0.55, "RPBE": 0.69}, {"member": "I*, 8 in the cell, or 5.9 a nm²", "note": "Its own record lists doubts.", "rev-vdW-DF2": 0.77, "r²SCAN+rVV10": 0.87, "optB88-vdW": 0.83, "RPBE": 2.16}, {"member": "Br*, 10 in the cell, or 7.4 a nm²", "note": "Its own record lists doubts. ", "rev-vdW-DF2": 0.76, "r²SCAN+rVV10": 0.78, "optB88-vdW": 0.89, "RPBE": 2.37}, {"member": "Cl*, 12 in the cell, or 8.9 a nm²", "note": "Its own record lists doubts.", "rev-vdW-DF2": 1.63, "r²SCAN+rVV10": 1.64, "optB88-vdW": 1.69, "RPBE": 3.15}, {"member": "Si*, 12 in the cell, or 8.9 a nm²", "note": "Its own record lists doubts.", "rev-vdW-DF2": -0.16, "r²SCAN+rVV10": -0.14, "optB88-vdW": -0.17, "RPBE": 0.83}, {"member": "F*, 20 in the cell, or 14.8 a nm²", "note": "Its own record lists doubts.", "r²SCAN+rVV10": 1.0, "optB88-vdW": 1.13, "RPBE": 2.53}, {"member": "O*, 23 in the cell, or 17.0 a nm²", "note": "Its own record lists doubts. ", "r²SCAN+rVV10": 4.3, "optB88-vdW": 3.84, "RPBE": 5.09}]}]}